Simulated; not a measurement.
{"formula": "ScFe2", "space_group": "P6_3/mmc", "property": "plasma frequency and Fermi velocity", "method": {"name": "r²SCAN", "program": "The DFT code and BoltzTraP2 26.3.1", "known_error": "In our tests on 28 metals, its plasma frequencies missed the measured ones by 13% in the median and were mostly too high, most of all in the magnets Fe and FeSn, at 1.7 and 2.6 times the measured."}, "notes": ["BoltzTraP2 interpolated the bands from 160 irreducible k-points. The sums over the Fermi surface are at 300 K, without spin–orbit coupling. The plasma frequency is Drude's, unscreened. All electrons are taken to have one mean free path λ, which isn't calculated. Correlations that make electrons heavier are left out.", "These are the figures of the magnetic order that is given, and can change much with that order.", "The remaining notes are on the crystal's structure and ground state.", "r²SCAN puts the magnetic metals Cr, Fe and Co too low in energy beside many of their compounds, so one that has been made can seem unstable, most of all where that element is among its competing phases.", "r²SCAN can give a metal moments that are too large, or that the real one lacks, and can choose the wrong order."], "values": {"plasma_frequency_eV": 2.84, "rms_fermi_velocity_1e5_m_per_s": 2.75, "resistivity_times_mean_free_path_1e-16_ohm_m2": 20.4, "spin_polarisation_of_current_percent": 47}, "structure": {"cell": {"a": 4.981, "c": 16.254}, "sites": [["Sc", "4e", 0, 0, 0.0935], ["Sc", "4f", "1/3", "2/3", 0.1563], ["Fe", "4f", "1/3", "2/3", 0.6243], ["Fe", "6g", 0.5, 0, 0], ["Fe", "6h", 0.8335, 0.667, 0.25]], "relaxed_in": "r²SCAN", "starting_structure": "a calculated one from the Materials Project"}, "ground_state": {"method": "r²SCAN", "program": "dft", "energy_above_hull_meV_per_atom": 8, "magnetic_order": "ferrimagnetic"}, "notes_on_the_results": {"notes": ["The resistivity times λ is 19.8 × 10⁻¹⁶ Ω m² in the ab plane and 21.9 along c, with a harmonic mean of 20.4.", "The mean plasma frequency is 2.44 eV for the majority spin and 1.46 eV for the minority spin, which add in squares. In these sums the two spins have 0.18 and 0.42 states per eV and atom, with root-mean-square velocities of 4.33 and 1.68 × 10⁵ m/s. With one relaxation time, the current's spin polarisation is 47%, in favour of the majority spin.", "The remaining notes are on the crystal's structure and ground state.", "The crystal lies 8 meV per atom above another structure of this formula, a measured one (COD 1523284) in space group Fd-3m."]}, "run_times": {"this_property": ["r²SCAN single point with band energies, 7 runs (24 atoms, 300 k-points, spin-polarised): from 24 s (bands at 28 k-points) to 86 s (bands at 160 k-points) on 16 vCPUs (AMD EPYC), summing to 7.6 min.", "BoltzTraP2, band interpolation and Boltzmann transport, 3 runs (24 atoms, 36 bands): from 6 s (28 irreducible k-points) to 9 s (160 irreducible k-points) on 4 vCPUs (AMD EPYC), summing to 21 s.", "Together these used 2.1 vCPU-hours."]}}